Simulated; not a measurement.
{"formula": "ScAg2Zn2", "space_group": "Cm", "property": "optical response and colour of a metal", "method": {"name": "r²SCAN", "program": "dft", "known_error": "In our tests on 21 metals, its reflectance near 633 nm missed the measured one by 4 percentage points in the median, but by 19 to 28 in copper, TiN and AuAl₂, and in an earlier test by 38 in VN."}, "notes": ["The spectrum is that of independent particles, without local fields or spin–orbit coupling. The free electrons' damping isn't calculated, but taken as 0.1 eV. The transitions between bands are smeared by 0.1 eV, and their lifetimes, which would smooth peaks and dips, are left out.", "A reflectance is a flat surface's at normal incidence, and the colour is that of its mirror reflection in daylight. They and ε are means over polarisations. The film is free-standing and has that mean ε, and the sunlight is AM1.5G. The sphere is far smaller than the wavelength, and a value for a range is a mean over photon energy. The dip is the lowest clear local minimum from 390 to 750 nm, and its place is only rough.", "r²SCAN puts the filled d bands of Ag too high, so any transitions from them begin too low, in a true metal by some tenths of an eV.", "The lowest plasmon is taken as the first energy at which ε₁ rises through zero with an ε₂ under 2, or under 5 if that zero is sharp. The strongest peak of energy loss can lie far higher. Over 8 eV ε₁ often grazes zero, so the plasmon can be many eV wide, and another zero could have counted. Its energy hasn't been tested against measurement."], "values": {"unscreened_plasma_energy_of_free_electrons_eV": 4.61, "least_unscreened_plasma_energy_over_polarisations_eV": 4.23, "polarisation_of_plasmon_and_onset": "in the direction in which the crystal conducts best", "lowest_plasmon_eV": 11.78, "interband_onset_eV": null, "reflectance_percent": {"450 nm": 42, "550 nm": 54, "633 nm": 59, "650 nm": 59}, "permittivity_at_633_nm": {"ε1": -5.2, "ε2": 20}, "dip_in_reflectance": {"wavelength_nm": 450, "reflectance_percent": 42}, "interband_ε2": {"0.5 eV": 16, "0.75 eV": 19, "1 eV": 33, "1.25 eV": 41, "1.5 eV": 31, "2 eV": 19, "3 eV": 12, "5 eV": 7.0}, "plasmonic_quality_−ε1/ε2_at_633_nm": 0.26, "colour_CIELAB": {"L*": 79, "a*": 1, "b*": 12, "C*": 12}, "sunlight_absorbed_by_an_opaque_piece_percent": 42, "daylight_through_a_10_nm_film_percent": 28, "width_of_hyperbolic_range_eV": 0.0, "absorption_of_a_small_sphere_in_water_um2_per_um3": {"400 to 700 nm": 17, "700 to 1350 nm": 4.5}, "mean_interband_ε2_from_800_to_2500_nm": 29}, "structure": {"cell": {"a": 7.933, "b": 4.588, "c": 5.285, "beta": 119.79}, "sites": [["Sc", "2a", 0, 0, 0], ["Ag", "2a", 0.212, 0, 0.6358], ["Ag", "2a", 0.4197, 0, 0.2604], ["Zn", "2a", 0.6027, 0, 0.8073], ["Zn", "2a", 0.789, 0, 0.3678]], "relaxed_in": "r²SCAN", "starting_structure": "a calculated one from the Alexandria database"}, "ground_state": {"method": "r²SCAN", "program": "dft", "energy_above_hull_meV_per_atom": 67, "magnetic_order": "none"}, "notes_on_the_results": {"notes": ["The free electrons' plasma energy is 4.61 eV (4.8 along b, 4.8 along a and 4.2 perpendicular to the ab plane). The plasmon is given for light polarised in the direction in which the crystal conducts best. That polarisation's ε₁ first rises through zero at 0.85 eV, but with an ε₂ of 18 that is too damped to count as a plasmon. The lowest zero that is sharp, or has little loss, is the plasmon at 11.78 eV.", "Up to 8 eV, the mean ε₂ of the transitions between bands has local peaks of 43 at 1.2 eV and 19 at 3.4 eV. For light polarised in the direction in which the crystal conducts best, the ε₂ of the transitions between bands is already over 1 at 0.3 eV, the lowest energy that is looked at, so no onset is given. A clear window, in which it stays under 1 just above the plasmon, is looked for only where the plasmon lies under 5 eV.", "At 633 nm, depending on the polarisation, the reflectance runs from 57 to 63%, a contrast of 6 points.", "Between 0.5 and 5 eV, a small sphere of it in water absorbs with its most prominent peak at 2.50 eV, where its cross-section for each volume is 22 μm² per μm³ and ε is 0.05 + 8.8i for the polarisation that absorbs most. By 5 eV that cross-section has risen further, to 76. The sphere's plasmon needs ε₁ near −3.5 and a small ε₂.", "From 2.50 eV to 3.40 eV, ε₁ is negative for one polarisation and positive for another, and that is the widest of several such stretches. But to count as hyperbolic it has to be larger in size than ε₂ in both, and no such range is 0.05 eV wide. Within that stretch it comes nearest at 2.71 eV, where ε is −6.5 + 13i perpendicular to the ab plane and 4.1 + 8.3i along b.", "The remaining notes are on the crystal's structure and ground state.", "The crystal's structure is within 0.1 Å of space group R3m."]}, "run_times": {"this_property": ["r²SCAN single point with independent-particle optics (5 atoms, 756 k-points, 68 bands, k·p interpolation between the k-points): 1.7 min on 4 vCPUs (AMD EPYC)."]}}